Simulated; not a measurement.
{"formula": "DyNi3Al9", "space_group": "R32", "property": "optical response and colour of a metal", "method": {"name": "r²SCAN", "program": "our DFT code", "known_error": "In our tests on 21 metals, its reflectance near 633 nm missed the measured one by 4 percentage points in the median, but by 19 to 28 in copper, TiN and AuAl₂, and in an earlier test by 38 in VN."}, "notes": ["The spectrum is that of independent particles, without local fields or spin–orbit coupling. The free electrons' damping isn't calculated, but taken as 0.1 eV. The transitions between bands are smeared by 0.1 eV, and their lifetimes, which would smooth peaks and dips, are left out.", "A reflectance is a flat surface's at normal incidence, and the colour is that of its mirror reflection in daylight. They and ε are means over polarisations. The film is free-standing and has that mean ε, and the sunlight is AM1.5G. The sphere is far smaller than the wavelength, and a value for a range is a mean over photon energy.", "The 4f electrons of Dy are held in the core, so every transition from or to them is missing.", "The lowest plasmon is taken as the first energy at which ε₁ rises through zero with an ε₂ under 2, or under 5 if that zero is sharp. The strongest peak of energy loss can lie far higher. Over 8 eV ε₁ often grazes zero, so the plasmon can be many eV wide, and another zero could have counted. Its energy hasn't been tested against measurement.", "The remaining notes are on the crystal's structure and ground state.", "Dy is calculated as trivalent, with its 4f electrons held in the core, so their moment and levels are left out. Its PAW file is pslibrary's, regenerated with an added f projector that was set by agreement with VASP."], "values": {"unscreened_plasma_energy_of_free_electrons_eV": 3.41, "least_unscreened_plasma_energy_over_polarisations_eV": 3.21, "polarisation_of_plasmon_and_onset": "none, as they are those of the mean ε", "lowest_plasmon_eV": 16.3, "interband_onset_eV": null, "reflectance_percent": {"450 nm": 55, "550 nm": 51, "633 nm": 49, "650 nm": 50}, "permittivity_at_633_nm": {"ε1": 12, "ε2": 21}, "interband_ε2": {"0.5 eV": 25, "0.75 eV": 13, "1 eV": 17, "1.25 eV": 20, "1.5 eV": 22, "2 eV": 21, "3 eV": 24, "5 eV": 8.5}, "colour_CIELAB": {"L*": 77, "a*": -1, "b*": -4, "C*": 4}, "sunlight_absorbed_by_an_opaque_piece_percent": 48, "daylight_through_a_10_nm_film_percent": 18, "width_of_hyperbolic_range_eV": 0.0, "absorption_of_a_small_sphere_in_water_um2_per_um3": {"400 to 700 nm": 8.8, "700 to 1350 nm": 4.1}, "mean_interband_ε2_from_800_to_2500_nm": 18}, "structure": {"cell": {"a": 7.242, "c": 27.237}, "sites": [["Dy", "6c", 0, 0, 0.1668], ["Ni", "18f", 0, 0.3398, 0.4181], ["Al", "6c", 0, 0, 0.052], ["Al", "6c", 0, 0, 0.2817], ["Al", "6c", 0, 0, 0.3871], ["Al", "9d", 0.3342, 0, 0], ["Al", "9e", 0.2084, 0, 0.5], ["Al", "18f", 0, 0.6705, 0.5677]], "relaxed_in": "r²SCAN", "starting_structure": "a calculated one from the Open Quantum Materials Database"}, "ground_state": {"method": "r²SCAN", "program": "our DFT code", "energy_above_hull_meV_per_atom": 0, "magnetic_order_without_4f_moments": "none"}, "notes_on_the_results": {"notes": ["The free electrons' plasma energy is 3.41 eV (3.5 across c and 3.2 along c). The mean ε₁ first rises through zero at 0.75 eV, but with an ε₂ of 16 that is too damped to count as a plasmon. The lowest zero that is sharp, or has little loss, is the plasmon at 16.30 eV.", "Up to 8 eV, the mean ε₂ of the transitions between bands has a local peak of 26 at 2.6 eV. It is already over 1 at 0.3 eV, the lowest energy that is looked at, so no onset is given. A clear window, in which it stays under 1 just above the plasmon, is looked for only where the plasmon lies under 5 eV.", "At 633 nm, depending on the polarisation, it reflects 48% across c and 52% along c, a contrast of 5 points by the unrounded values.", "Between 0.5 and 5 eV, a small sphere of it in water absorbs with its most prominent peak at 0.74 eV, where its cross-section for each volume is 4.6 μm² per μm³ and ε is 3.1 + 13i for the polarisation that absorbs most. By 5 eV that cross-section has risen further, to 56. The sphere's plasmon needs ε₁ near −3.5 and a small ε₂.", "From 2.86 eV to 3.11 eV, ε₁ is negative for one polarisation and positive for another, and that is the widest of several such stretches. But to count as hyperbolic it has to be larger in size than ε₂ in both, and no such range is 0.05 eV wide. Within that stretch it comes nearest at 3.02 eV, where ε is 1.5 + 24i across c and −1.5 + 24i along c."]}, "run_times": {"this_property": ["Our DFT code, r²SCAN single point with independent-particle optics (26 atoms, 196 k-points, 164 empty bands): 46 min on 16 vCPUs (AMD EPYC)."]}}